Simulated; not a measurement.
{"material": "LaSc₀.₂₅Lu₀.₇₅O₃/SrSnO₃ on SrSnO₃(001)", "family": "junctions of perovskite oxides", "design": {"substrate": "SrSnO3", "face": "001", "first": "LaSc0.25Lu0.75O3", "second": "SrSnO3"}, "junction": "LaSc₀.₂₅Lu₀.₇₅O₃/SrSnO₃ on SrSnO₃(001)", "structure": "perovskite", "substrate": "SrSnO₃", "face": "(001)", "method": {"program": "dft", "version": "0.2.0 for most permittivities and relaxations of superlattices", "settings": "PAW at 520 eV. Each layer is relaxed in r²SCAN as a strained bulk crystal. Its band edges are those of a dielectric-dependent hybrid, which is PBE0 with its share of exact exchange set once to the inverse of the layer's electronic permittivity in r²SCAN. r²SCAN adds the shifts from a finer k-mesh and from spin–orbit coupling. The potentials at the atoms of an r²SCAN superlattice line up the two layers, whose middles are held while the interfaces relax, and the barriers are the mean of its two interfaces'."}, "check_against_measurements": {"summary": "The barrier for holes was compared with five measured junctions (Schafranek et al., 2011; Treske et al., 2015; Baniecki et al., 2017; Kim et al., 2019; Hoffmann et al., 2026), which are too few for a verdict. Two of the five are photoemission values that their authors think 0.3 and 0.4 eV too small, and two more junctions were left out since laboratories disagree. Its mean error was 0.58 eV in a value, more than the measured values' mean size of 0.34 eV, and 0.43 eV in a change between two junctions, which beats predicting no change (0.73 eV) only through one of the five. Two barriers calculated as 1.1 eV were measured as 0.16 and 0.30 eV, and one calculated as −0.54 eV as 0.15 eV. HSE06, which hadn't been chosen beforehand, did better on the same five, with 0.37 eV in a value and 0.16 eV in a change. The barrier for electrons did worse than predicting no change, with a mean error of 1.2 eV on six junctions, whose values were derived from valence offsets and gaps, or from tunnelling fits that their authors call underestimates (Kim et al., 2017 and 2019; Cho et al., 2021). Alloys and the gaps are unchecked.", "properties": {"barrier for holes": {"bar": "missed, with too few cases, an error in a change of 0.43 eV, against a bar of 0.35 and 0.73 for predicting no change, and an error in a value of 0.58 eV, against a bar of 0.17", "least_change_taken_as_resolved": "0.75 eV"}}, "failed": {"barrier for electrons": "an error in a change of 0.83 eV, against a bar of 0.13 and 0.27 for predicting no change"}}, "warnings": "An alloy is one small ordered cell, the interfaces are undoped, and the atoms don't vibrate. Whether a layer could be grown, or would relax its strain, separate or take another structure, is untested. Each bulk layer keeps a centre of inversion, so a ferroelectric is calculated unpolarised. The superlattice's free planes can polarise. In five junctions with a titanate, barring their moves in the plane changed the r²SCAN line-up by up to 0.05 eV. Relaxed in the DFT code's r²SCAN, eleven alloys' lattice constants lay from 0.1% below to 0.8% above the interpolated ones, so an alloy's strains can be out by that much. Two B cations in equal amounts are in rock-salt order, whose gap may be far from a random alloy's. The layers share an AO plane at one interface and a BO₂ plane at the other, and the barriers are the mean of the two. Those planes leave no charge even where the cations' valences differ, so any electron gas is left out.", "definitions": "The barrier for electrons is the second layer's conduction edge less the first's, and that for holes is the first's valence edge less the second's. Of the four methods, the last is the result, and the only one that the check against measurements speaks of. The substrate only sets the lattice in the plane. Strain is positive under tension, against a lattice that in an alloy is interpolated linearly between calculated ones.", "barriers_from_the_first_layer_into_the_second_eV": {"r²SCAN": {"electrons": -2.6, "holes": 0.932}, "HSE06": {"electrons": -3.186, "holes": 0.68}, "dielectric-dependent hybrid": {"electrons": -3.109, "holes": 0.871}, "that hybrid with spin–orbit coupling": {"electrons": -3.112, "holes": 1.085}}, "calculated_alignment": "staggered (type II)", "layers": [{"material": "LaSc₀.₂₅Lu₀.₇₅O₃", "is_an_ordered_model_of_an_alloy": true, "strains_along_the_cell_vectors_in_the_plane_percent": [-2.49, -2.49], "principal_strains_in_the_plane_percent": [-2.49, -2.49], "strain_along_the_growth_percent": 2.54, "mean_bonds_A": {"Sc–O": 2.111, "Lu–O": 2.185}, "warning": "The spin–orbit shift of a valence edge with Lu 4f in it is r²SCAN's, and is too large. In LaLuO₃ the DFT code gives 0.21 eV in r²SCAN, and 0.04 eV in the hybrid itself.", "mean_B_O_B_angles_degrees": {"in the plane": 142.9, "across the plane": 145.3}, "electronic_permittivity_r2scan": 4.45, "share_of_exact_exchange": 0.224, "orbitals_of_the_edges_r2scan": {"valence": {"O 2p": 0.64, "Lu 5p": 0.009, "Lu 4f": 0.323, "La 5d": 0.017, "La 4f": 0.007}, "conduction": {"O 2p": 0.027, "Sc 3d": 0.296, "Lu 5d": 0.19, "La 5d": 0.108, "La 4f": 0.378}}, "gap_eV": {"r²SCAN": 4.299, "HSE06": 6.048, "dielectric-dependent hybrid": 6.515, "that hybrid with spin–orbit coupling": 6.308}, "structure_before_relaxing_A": {"symbols": ["O", "O", "O", "O", "O", "O", "O", "O", "O", "O", "O", "O", "Sc", "Lu", "Lu", "Lu", "La", "La", "La", "La"], "cell": [[5.723, 0.0, 0.0], [0.0, 5.723, 0.0], [0.0, 0.0, 8.42742]], "positions": [[1.287675, 1.573825, -0.210661], [4.149175, 1.287675, 0.210661], [1.573825, 4.435325, -0.210661], [4.435325, 4.149175, 0.210661], [0.286184, 0.0, 2.106855], [2.575316, 2.8615, 2.106855], [1.287675, 1.573825, 4.424371], [4.149175, 1.287675, 4.003049], [1.573825, 4.435325, 4.424371], [4.435325, 4.149175, 4.003049], [-0.286184, 0.0, 6.320565], [3.147684, 2.8615, 6.320565], [0.0, 0.0, 0.0], [2.8615, 2.8615, 0.0], [0.0, 0.0, 4.21371], [2.8615, 2.8615, 4.21371], [2.8615, 0.0, 2.106855], [0.0, 2.8615, 2.106855], [2.8615, 0.0, 6.320565], [0.0, 2.8615, 6.320565]]}, "structure_after_relaxing_A": {"symbols": ["O", "O", "O", "O", "O", "O", "O", "O", "O", "O", "O", "O", "Sc", "Lu", "Lu", "Lu", "La", "La", "La", "La"], "cell": [[5.723, 0.0, 0.0], [0.0, 5.723, 0.0], [0.032655, -0.013647, 8.511832]], "positions": [[1.146233, 1.668546, 8.021814], [4.0583, 1.124919, 0.498616], [1.697354, 4.584434, 8.013216], [4.609421, 4.040807, 0.490018], [0.637159, 0.213094, 2.08119], [2.240911, 3.076867, 2.121803], [1.13285, 1.736966, 4.828166], [3.992911, 1.107938, 3.681775], [1.762744, 4.601415, 4.830057], [4.622805, 3.972387, 3.683666], [5.118496, -0.226741, 6.430641], [3.514743, 2.632486, 6.390029], [-0.0, 0.0, -0.0], [2.8615, 2.8615, -0.0], [0.016327, -0.006823, 4.255916], [2.877827, 2.854677, 4.255916], [2.959021, -0.244423, 2.087793], [-0.071655, 2.603741, 2.07887], [2.796633, 0.230776, 6.424039], [0.104309, 3.105612, 6.432962]]}}, {"material": "SrSnO₃", "is_an_ordered_model_of_an_alloy": false, "strains_along_the_cell_vectors_in_the_plane_percent": [0.0, 0.0], "principal_strains_in_the_plane_percent": [0.0, 0.0], "strain_along_the_growth_percent": -0.06, "mean_bonds_A": {"Sn–O": 2.06}, "mean_B_O_B_angles_degrees": {"in the plane": 158.3, "across the plane": 158.1}, "electronic_permittivity_r2scan": 3.98, "share_of_exact_exchange": 0.251, "orbitals_of_the_edges_r2scan": {"valence": {"O 2p": 0.992, "Sr 4p": 0.006}, "conduction": {"O 2s": 0.236, "O 2p": 0.208, "Sn 5s": 0.456, "Sr 4s": 0.007, "Sr 5s": 0.092}}, "gap_eV": {"r²SCAN": 2.631, "HSE06": 3.542, "dielectric-dependent hybrid": 4.276, "that hybrid with spin–orbit coupling": 4.281}, "structure_before_relaxing_A": {"symbols": ["O", "O", "O", "O", "O", "O", "O", "O", "O", "O", "O", "O", "Sn", "Sn", "Sn", "Sn", "Sr", "Sr", "Sr", "Sr"], "cell": [[5.723, 0.0, 0.0], [0.0, 5.723, 0.0], [0.0, 0.0, 8.094]], "positions": [[1.287675, 1.573825, -0.202339], [4.149175, 1.287675, 0.202339], [1.573825, 4.435325, -0.202339], [4.435325, 4.149175, 0.202339], [0.286166, 0.0, 2.0235], [2.575334, 2.8615, 2.0235], [1.287675, 1.573825, 4.249339], [4.149175, 1.287675, 3.844661], [1.573825, 4.435325, 4.249339], [4.435325, 4.149175, 3.844661], [-0.286166, 0.0, 6.0705], [3.147666, 2.8615, 6.0705], [0.0, 0.0, 0.0], [2.8615, 2.8615, 0.0], [0.0, 0.0, 4.047], [2.8615, 2.8615, 4.047], [2.8615, 0.0, 2.0235], [0.0, 2.8615, 2.0235], [2.8615, 0.0, 6.0705], [0.0, 2.8615, 6.0705]]}, "structure_after_relaxing_A": {"symbols": ["O", "O", "O", "O", "O", "O", "O", "O", "O", "O", "O", "O", "Sn", "Sn", "Sn", "Sn", "Sr", "Sr", "Sr", "Sr"], "cell": [[5.723, 0.0, 0.0], [0.0, 5.723, 0.0], [0.0, 0.0, 8.089537]], "positions": [[1.243903, 1.615774, 7.803698], [4.105403, 1.245726, 0.285839], [1.617597, 4.477274, 7.803698], [4.479097, 4.107226, 0.285839], [0.38416, 0.076092, 2.022384], [2.47734, 2.937592, 2.022384], [1.243903, 1.615774, 4.330608], [4.105403, 1.245726, 3.758929], [1.617597, 4.477274, 4.330608], [4.479097, 4.107226, 3.758929], [5.33884, -0.076092, 6.067153], [3.24566, 2.785408, 6.067153], [0.0, 0.0, -0.0], [2.8615, 2.8615, -0.0], [-0.0, 0.0, 4.044769], [2.8615, 2.8615, 4.044769], [2.892675, -0.151391, 2.022384], [-0.031175, 2.710109, 2.022384], [2.830325, 0.151391, 6.067153], [0.031175, 3.012891, 6.067153]]}}], "superlattice": {"thicknesses_A": {"LaSc₀.₂₅Lu₀.₇₅O₃": 23.4, "SrSnO₃": 26.3}, "atoms_held": [1, 3, 6, 8, 11, 14, 17, 20, 23, 26, 29, 31, 34, 36, 39, 42, 45, 48, 51, 53, 56, 59, 63, 66, 70, 73, 76, 79, 82, 85, 89, 92, 95, 98, 102, 105, 108, 111, 115, 118], "structure_before_relaxing_A": {"symbols": ["O", "O", "O", "O", "O", "O", "O", "O", "O", "O", "O", "O", "O", "O", "O", "O", "O", "O", "O", "O", "O", "O", "O", "O", "O", "O", "O", "O", "O", "O", "O", "O", "O", "Sc", "Sc", "Sc", "Lu", "Lu", "Lu", "Lu", "Lu", "Lu", "Lu", "Lu", "La", "La", "La", "La", "La", "La", "La", "La", "La", "La", "La", "O", "O", "O", "O", "O", "O", "O", "O", "O", "O", "O", "O", "O", "O", "O", "O", "O", "O", "O", "O", "O", "O", "O", "O", "O", "O", "O", "O", "O", "O", "O", "O", "O", "O", "O", "O", "O", "O", "O", "Sn", "Sn", "Sn", "Sn", "Sn", "Sn", "Sn", "Sn", "Sn", "Sn", "Sn", "Sn", "Sn", "Sr", "Sr", "Sr", "Sr", "Sr", "Sr", "Sr", "Sr", "Sr", "Sr", "Sr", "Sr", "Sr"], "cell": [[5.723, 0.0, 0.0], [0.0, 5.723, 0.0], [0.089801, -0.037529, 49.698533]], "positions": [[1.20338, 1.644664, 49.208515], [1.146233, 1.668546, 8.021814], [1.178888, 1.654899, 16.533646], [4.090955, 1.111272, 9.010448], [4.12361, 1.097625, 17.52228], [1.754501, 4.560552, 49.199917], [1.697354, 4.584434, 8.013216], [1.730009, 4.570787, 16.525048], [4.642076, 4.02716, 9.00185], [4.674731, 4.013513, 17.513682], [0.637159, 0.213094, 2.08119], [0.669814, 0.199447, 10.593022], [0.702469, 0.1858, 19.104854], [2.240911, 3.076867, 2.121803], [2.273566, 3.06322, 10.633635], [2.306221, 3.049573, 19.145467], [1.13285, 1.736966, 4.828166], [1.165505, 1.723319, 13.339998], [1.19816, 1.709672, 21.85183], [3.992911, 1.107938, 3.681775], [4.025566, 1.094291, 12.193607], [4.058221, 1.080644, 20.705439], [1.762744, 4.601415, 4.830057], [1.795399, 4.587768, 13.341889], [1.828054, 4.574121, 21.853721], [4.622805, 3.972387, 3.683666], [4.65546, 3.95874, 12.195498], [4.688115, 3.945093, 20.70733], [5.118496, 5.496259, 6.430641], [5.151151, 5.482612, 14.942473], [3.514743, 2.632486, 6.390029], [3.547398, 2.618839, 14.901861], [3.580053, 2.605192, 23.413693], [0.0, -0.0, 0.0], [0.032655, 5.709353, 8.511832], [0.06531, 5.695706, 17.023664], [2.894155, 2.847853, 8.511832], [2.92681, 2.834206, 17.023664], [0.016327, 5.716177, 4.255916], [0.048982, 5.70253, 12.767748], [0.081637, 5.688883, 21.27958], [2.877827, 2.854677, 4.255916], [2.910482, 2.84103, 12.767748], [2.943137, 2.827383, 21.27958], [2.959021, 5.478577, 2.087793], [2.991676, 5.46493, 10.599625], [3.024331, 5.451283, 19.111457], [5.651345, 2.603741, 2.07887], [5.684, 2.590094, 10.590702], [5.716655, 2.576447, 19.102534], [2.796633, 0.230776, 6.424039], [2.829288, 0.217129, 14.935871], [0.104309, 3.105612, 6.432962], [0.136964, 3.091965, 14.944794], [0.169619, 3.078318, 23.456626], [1.333704, 1.578245, 25.144083], [1.333704, 1.578245, 33.23362], [1.333704, 1.578245, 41.323157], [4.195204, 1.208197, 25.715761], [4.195204, 1.208197, 33.805298], [4.195204, 1.208197, 41.894835], [4.105403, 1.245726, 0.285839], [1.707398, 4.439745, 25.144083], [1.707398, 4.439745, 33.23362], [1.707398, 4.439745, 41.323157], [4.568898, 4.069697, 25.715761], [4.568898, 4.069697, 33.805298], [4.568898, 4.069697, 41.894835], [4.479097, 4.107226, 0.285839], [0.473961, 0.038563, 27.452306], [0.473961, 0.038563, 35.541843], [0.473961, 0.038563, 43.63138], [2.567141, 2.900063, 27.452306], [2.567141, 2.900063, 35.541843], [2.567141, 2.900063, 43.63138], [1.333704, 1.578245, 29.76053], [1.333704, 1.578245, 37.850067], [1.333704, 1.578245, 45.939604], [4.195204, 1.208197, 29.188851], [4.195204, 1.208197, 37.278388], [4.195204, 1.208197, 45.367925], [1.707398, 4.439745, 29.76053], [1.707398, 4.439745, 37.850067], [1.707398, 4.439745, 45.939604], [4.568898, 4.069697, 29.188851], [4.568898, 4.069697, 37.278388], [4.568898, 4.069697, 45.367925], [5.428641, 5.609379, 23.407538], [5.428641, 5.609379, 31.497075], [5.428641, 5.609379, 39.586612], [5.428641, 5.609379, 47.676149], [3.335461, 2.747879, 31.497075], [3.335461, 2.747879, 39.586612], [3.335461, 2.747879, 47.676149], [0.089801, 5.685471, 25.429922], [0.089801, 5.685471, 33.519459], [0.089801, 5.685471, 41.608996], [2.951301, 2.823971, 25.429922], [2.951301, 2.823971, 33.519459], [2.951301, 2.823971, 41.608996], [2.8615, 2.8615, -0.0], [0.089801, 5.685471, 29.474691], [0.089801, 5.685471, 37.564228], [0.089801, 5.685471, 45.653765], [2.951301, 2.823971, 29.474691], [2.951301, 2.823971, 37.564228], [2.951301, 2.823971, 45.653765], [2.982476, 5.53408, 27.452306], [2.982476, 5.53408, 35.541843], [2.982476, 5.53408, 43.63138], [0.058626, 2.67258, 27.452306], [5.781626, 2.67258, 35.541843], [5.781626, 2.67258, 43.63138], [2.920126, 0.113862, 23.407538], [2.920126, 0.113862, 31.497075], [2.920126, 0.113862, 39.586612], [2.920126, 0.113862, 47.676149], [0.120976, 2.975362, 31.497075], [0.120976, 2.975362, 39.586612], [0.120976, 2.975362, 47.676149]]}, "structure_after_relaxing_A": {"symbols": ["O", "O", "O", "O", "O", "O", "O", "O", "O", "O", "O", "O", "O", "O", "O", "O", "O", "O", "O", "O", "O", "O", "O", "O", "O", "O", "O", "O", "O", "O", "O", "O", "O", "Sc", "Sc", "Sc", "Lu", "Lu", "Lu", "Lu", "Lu", "Lu", "Lu", "Lu", "La", "La", "La", "La", "La", "La", "La", "La", "La", "La", "La", "O", "O", "O", "O", "O", "O", "O", "O", "O", "O", "O", "O", "O", "O", "O", "O", "O", "O", "O", "O", "O", "O", "O", "O", "O", "O", "O", "O", "O", "O", "O", "O", "O", "O", "O", "O", "O", "O", "O", "Sn", "Sn", "Sn", "Sn", "Sn", "Sn", "Sn", "Sn", "Sn", "Sn", "Sn", "Sn", "Sn", "Sr", "Sr", "Sr", "Sr", "Sr", "Sr", "Sr", "Sr", "Sr", "Sr", "Sr", "Sr", "Sr"], "cell": [[5.723, 0.0, 0.0], [0.0, 5.723, 0.0], [0.089801, -0.037529, 49.698533]], "positions": [[1.300476, 1.662605, 49.455671], [1.146233, 1.668546, 8.021814], [1.180674, 1.652632, 16.523925], [4.090955, 1.111272, 9.010448], [4.116178, 1.093332, 17.520059], [1.788161, 4.504913, 49.466918], [1.697354, 4.584434, 8.013216], [1.725838, 4.568761, 16.518323], [4.642076, 4.02716, 9.00185], [4.675519, 4.012877, 17.528751], [0.572954, 0.201495, 2.10452], [0.669814, 0.199447, 10.593022], [0.689201, 0.185914, 19.08802], [2.317274, 3.029665, 2.083154], [2.273566, 3.06322, 10.633635], [2.318075, 3.04245, 19.134038], [1.128149, 1.74843, 4.807318], [1.165505, 1.723319, 13.339998], [1.100421, 1.791875, 21.728109], [3.965652, 1.094976, 3.671947], [4.025566, 1.094291, 12.193607], [4.035946, 1.069924, 20.707755], [1.764328, 4.610632, 4.794924], [1.795399, 4.587768, 13.341889], [1.801835, 4.560203, 21.748666], [4.646729, 3.952261, 3.683943], [4.65546, 3.95874, 12.195498], [4.699363, 3.92106, 20.795055], [5.113002, 5.498203, 6.430642], [5.151151, 5.482612, 14.942473], [3.51242, 2.63464, 6.380409], [3.547398, 2.618839, 14.901861], [3.475699, 2.712004, 23.448491], [0.053419, 0.009207, -0.000753], [0.032655, 5.709353, 8.511832], [0.057669, 5.698926, 17.017403], [2.894155, 2.847853, 8.511832], [2.9284, 2.834234, 17.021723], [-0.007423, 5.724083, 4.258316], [0.048982, 5.70253, 12.767748], [0.101303, 5.69514, 21.236507], [2.893612, 2.860167, 4.253953], [2.910482, 2.84103, 12.767748], [2.914293, 2.8232, 21.260531], [2.910281, 5.521813, 2.043282], [2.991676, 5.46493, 10.599625], [3.010438, 5.451553, 19.117973], [5.660804, 2.629207, 2.048429], [5.684, 2.590094, 10.590702], [5.715822, 2.582571, 19.1299], [2.787165, 0.229833, 6.415695], [2.829288, 0.217129, 14.935871], [0.106632, 3.106075, 6.427242], [0.136964, 3.091965, 14.944794], [0.158626, 3.080311, 23.342335], [1.303109, 1.618503, 25.07573], [1.333704, 1.578245, 33.23362], [1.334353, 1.577823, 41.323584], [4.184939, 1.20964, 25.805617], [4.195204, 1.208197, 33.805298], [4.194765, 1.204929, 41.89588], [4.075432, 1.264673, 0.452649], [1.685734, 4.42201, 25.090651], [1.707398, 4.439745, 33.23362], [1.709445, 4.439973, 41.322713], [4.575318, 4.070489, 25.791402], [4.568898, 4.069697, 33.805298], [4.574142, 4.066241, 41.894883], [4.474716, 4.087588, 0.455049], [0.507392, 0.054807, 27.447604], [0.473961, 0.038563, 35.541843], [0.477627, 0.039294, 43.64513], [2.542461, 2.907034, 27.452742], [2.567141, 2.900063, 35.541843], [2.568027, 2.903452, 43.637926], [1.340039, 1.574666, 29.770862], [1.333704, 1.578245, 37.850067], [1.347646, 1.583493, 45.958225], [4.204611, 1.215766, 29.191352], [4.195204, 1.208197, 37.278388], [4.199067, 1.214212, 45.366246], [1.705563, 4.436991, 29.765446], [1.707398, 4.439745, 37.850067], [1.72226, 4.441489, 45.959989], [4.563646, 4.079527, 29.187608], [4.568898, 4.069697, 37.278388], [4.57561, 4.067257, 45.36557], [5.350028, 5.539367, 23.446988], [5.428823, 5.608655, 31.495924], [5.428641, 5.609379, 39.586612], [5.437411, 5.605811, 47.683645], [3.33788, 2.749813, 31.496186], [3.335461, 2.747879, 39.586612], [3.375899, 2.740698, 47.705793], [0.061247, 5.702338, 25.435364], [0.089801, 5.685471, 33.519459], [0.092272, 5.684731, 41.616769], [2.979242, 2.828449, 25.437265], [2.951301, 2.823971, 33.519459], [2.952515, 2.82374, 41.615176], [2.839455, 2.874899, 0.026147], [0.095376, 5.686935, 29.475393], [0.089801, 5.685471, 37.564228], [0.089924, 5.688808, 45.676738], [2.950486, 2.822779, 29.476212], [2.951301, 2.823971, 37.564228], [2.964619, 2.827367, 45.666136], [2.989565, 5.521501, 27.486377], [2.982476, 5.53408, 35.541843], [2.986446, 5.533651, 43.641651], [0.057972, 2.670118, 27.47844], [5.781626, 2.67258, 35.541843], [5.785624, 2.670767, 43.638216], [2.888733, 0.165817, 23.395566], [2.922251, 0.11341, 31.506536], [2.920126, 0.113862, 39.586612], [2.931464, 0.129672, 47.676155], [0.121248, 2.976149, 31.50594], [0.120976, 2.975362, 39.586612], [0.143771, 2.99856, 47.672977]]}}, "run_times": ["r²SCAN relaxation of a strained layer in the DFT code, 4 runs (20 atoms): 24 to 86 s each on 16 vCPUs (AMD EPYC).", "r²SCAN bands and permittivity of a strained layer in the DFT code, 2 runs (20 atoms): 63 to 123 s each on 16 vCPUs (AMD EPYC).", "r²SCAN, HSE06, dielectric-dependent hybrid and spin–orbit levels of a strained layer in the DFT code, 2 runs (20 atoms): 184 to 478 s each on 16 vCPUs (Intel Xeon).", "r²SCAN relaxation of the superlattice (120 atoms): 340 s on 16 vCPUs (Intel Xeon)."]}